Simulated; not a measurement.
{"formula": "Pd2Cu3Au3", "space_group": "Immm", "property": "plasma frequency and Fermi velocity", "method": {"name": "r²SCAN", "program": "The DFT code and BoltzTraP2 26.3.1", "known_error": "In our tests on 28 metals, its plasma frequencies missed the measured ones by 13% in the median and were mostly too high, most of all in the magnets Fe and FeSn, at 1.7 and 2.6 times the measured."}, "notes": ["BoltzTraP2 interpolated the bands from 1972 irreducible k-points. The sums over the Fermi surface are at 300 K, without spin–orbit coupling. The plasma frequency is Drude's, unscreened. All electrons are taken to have one mean free path λ, which isn't calculated. Correlations that make electrons heavier are left out."], "structure": {"cell": {"a": 3.741, "b": 3.985, "c": 15.75}, "sites": [["Pd", "4i", 0, 0, 0.2526], ["Cu", "2a", 0, 0, 0], ["Cu", "4j", 0.5, 0, 0.3726], ["Au", "2c", 0.5, 0.5, 0], ["Au", "4j", 0.5, 0, 0.1232]], "relaxed_in": "r²SCAN", "starting_structure": "a calculated one from the Alexandria database"}, "values": {"plasma_frequency_eV": 6.29, "rms_fermi_velocity_1e5_m_per_s": 7.83, "resistivity_times_mean_free_path_1e-16_ohm_m2": 10.5, "lowest_plasma_frequency_eV": 5.97, "highest_plasma_frequency_eV": 6.57, "resistivity_times_mean_free_path_along_best_axis_1e-16_ohm_m2": 9.82, "resistivity_times_mean_free_path_along_worst_axis_1e-16_ohm_m2": 11.3}, "ground_state": {"method": "r²SCAN", "program": "dft", "energy_above_hull_meV_per_atom": 40, "magnetic_order": "none"}, "notes_on_the_results": {"notes": ["The plasma frequency is 6.57 eV along c, 6.32 along b and 5.97 along a, with a root mean square of 6.29. On their own k-mesh, these sums have 0.36 states per eV and atom at the Fermi level.", "The resistivity times λ is 9.82 × 10⁻¹⁶ Ω m² along b, 10.6 along c and 11.3 along a, with a harmonic mean of 10.5."]}, "run_times": {"this_property": ["r²SCAN single point with band energies (8 atoms, 384 k-points, bands at 128 k-points): 21 s on 4 vCPUs (AMD EPYC).", "r²SCAN single point with band energies, 7 runs (8 atoms, 384 k-points): from 14 s (bands at 278 k-points) to 27 s (bands at 850 k-points) on 16 vCPUs (AMD EPYC), summing to 2.2 min.", "BoltzTraP2, band interpolation and Boltzmann transport, 4 runs (8 atoms, 5 bands): from 10 s (850 irreducible k-points) to 24 s (1,972 irreducible k-points) on 4 vCPUs (AMD EPYC), summing to 58 s.", "Together these used 41 vCPU-minutes."]}}